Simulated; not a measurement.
{"material": "amorphous SiO₂/largely crystalline HfO₂ with an oxide layer of 75% Na and 25% Sn", "family": "dipole layers between amorphous silica and largely crystalline hafnia", "design": {"dopant": "Sn", "codopant": "Na", "share": 75}, "added_cations_1e14_per_cm2": {"Na": 5.44, "Sn": 1.81}, "method": "Learned potentials made this structure. NEP89 quenched the two films, and PET-MAD relaxed them, and then, with every mass set to 25 u, melted the middle of the stack at 5000 K, held it at 3200 K for 4.5 ps, cooled it to 1400 K in 9 ps and then to 100 K, and relaxed it. r²SCAN at 500 eV (PAW, Γ point, dipole correction) then relaxed it for up to 12 steps, towards 0.12 eV/Å. Atoms tagged 0 stayed where the potentials put them, and those tagged 2 moved as one body. The undoped stacks' and crystalline oxides' values were calculated beforehand in the DFT code, with the same PAW files. A threshold shift is the vacuum step of a blank, which is the same stack with a layer of HfO₂, less this stack's.", "check_against_measurements": "This method missed its check: for six elements, differences between mean shifts were 0.32 V off, where 0.25 was allowed and predicting no change gives 0.44. That supports a large change's direction, and not its size. The other quantities are unchecked. No measured shift was compared for Na. No measured shift was compared for Sn.", "limits": "There is no silicon channel, gate metal or fixed charge, and the layer was put at the interface by hand. The potentials have no explicit long-range electrostatics. PET-MAD's energies favour large dipoles more than r²SCAN's do, so it probably exaggerates differences between layers. The slab's free faces can set its gap. The melt's height is fixed by an assumed volume for each oxide, which the added thickness mostly repeats.", "note": "This is one small glass. Its step scatters from glass to glass by 0.6 to 1.2 V, depending on the layer, so only the mean of many is a prediction. A state's shares are as the DFT code divides it among the atoms, and another division would give other shares.", "zero_of_the_shifts": "The blank only adds HfO₂ to HfO₂, which should shift nothing, yet its vacuum step lies 0.26 ± 0.05 V from that of the stack with no layer, for an unknown cause. So the zero of these shifts is unsure by about that much, and those from the blank were mostly more negative than the measured ones.", "threshold_shift_of_all_cells_V": {"mean": -1.238, "standard_error": 0.077, "cells": 121, "mean_from_the_stack_with_no_layer": -0.966}, "r2SCAN": {"vacuum_step_hafnia_less_silica_eV": -0.767, "slab_gap_eV": 2.788, "highest_filled_state_shares": {"O": 0.93, "Si": 0.06, "Hf": 0.0, "Na": 0.01, "Sn": 0.0}, "lowest_empty_state_shares": {"O": 0.57, "Si": 0.03, "Hf": 0.06, "Na": 0.03, "Sn": 0.31}, "threshold_shift_V": -0.873, "largest_force_left_eV_per_angstrom": 0.108, "dopants": {"Na": {"effective_coordination_number": 4.01, "oxygen_bond_angstrom": 2.384, "share_of_its_oxygens_on_Si": 0.64, "share_of_its_oxygens_on_Hf": 0.45}, "Sn": {"effective_coordination_number": 4.41, "oxygen_bond_angstrom": 1.99, "share_of_its_oxygens_on_Si": 0.22, "share_of_its_oxygens_on_Hf": 0.78}}, "Si_O_Si_bridges": 42, "oxygens_on_one_Si": 12, "O_O_bonds": 0}, "HSE06_on_that_structure": {"vacuum_step_hafnia_less_silica_eV": -0.82, "slab_gap_eV": 3.941}, "structure_from_the_learned_potentials": {"cell_angstrom": [10.5, 10.5, 28.0], "elements": "O O Si O Si O Si O O O O Si O Si O O Si O O O O O O Si O O O O Si O O O Si Si Si O O Si O O Si O Si O O Si Si O O Si O Si Si O Si Si O O O O O O O O O O O Si O O Si Si O O Hf Hf O O O Hf Hf O O O O Hf Hf O Hf O Hf Hf O O O O O O O Hf Hf O O O O O O O O O Hf Hf O O O Hf Hf O O Hf O Hf O O O O Hf O Hf Hf O Hf Hf O O O O O Hf O Hf O O O Na O O Na O Na O O Na Na O O Na Sn Sn", "tags": "000011001110110101010000001100001000010110110011101011110100011001001010111221221112122122212111212211112111122112121222212221112221122212121221111111111111111", "positions_angstrom": [[2.664, 7.051, 7.297], [5.564, 3.476, 7.768], [6.219, 0.589, 6.798], [2.446, 10.055, 8.708], [3.451, 5.773, 12.319], [3.813, 1.435, 11.975], [6.163, 3.412, 6.268], [1.375, 8.033, 5.264], [3.728, 8.076, 14.579], [6.684, 6.629, 9.884], [9.798, 8.258, 11.436], [8.824, 4.387, 7.086], [4.946, 6.124, 11.756], [5.018, 2.009, 11.135], [7.292, 1.156, 7.91], [0.323, 5.635, 11.088], [5.41, 6.345, 5.774], [4.09, 7.184, 9.586], [6.736, 7.254, 5.465], [0.256, 10.192, 9.882], [0.376, 8.959, 7.516], [8.032, 5.595, 7.766], [9.531, 3.603, 8.326], [0.558, 3.048, 8.348], [3.46, 4.846, 8.347], [6.916, 9.828, 6.064], [3.473, 5.074, 13.808], [5.827, 0.968, 10.159], [0.179, 8.973, 5.917], [4.008, 6.889, 5.08], [3.392, 2.081, 8.369], [5.607, 4.732, 5.451], [1.264, 4.295, 11.094], [7.649, 8.38, 6.256], [3.836, 6.4, 8.224], [9.908, 4.815, 5.945], [5.872, 1.86, 5.801], [9.58, 9.892, 10.991], [5.21, 6.528, 7.373], [1.231, 7.792, 9.71], [7.77, 2.544, 12.233], [7.77, 8.082, 7.866], [5.344, 7.332, 10.653], [9.312, 6.772, 9.466], [9.162, 8.438, 5.618], [3.307, 0.58, 7.746], [7.874, 6.803, 8.799], [8.116, 1.752, 13.584], [8.399, 4.066, 12.455], [0.934, 4.253, 5.84], [2.79, 4.752, 11.212], [4.21, 3.451, 8.632], [7.367, 0.957, 9.624], [5.357, 10.076, 15.564], [1.101, 9.217, 8.918], [4.006, 9.199, 15.692], [0.987, 2.714, 5.218], [4.734, 3.327, 10.169], [1.383, 4.032, 7.369], [1.86, 5.415, 5.207], [4.829, 0.07, 7.494], [1.103, 3.211, 9.868], [8.06, 2.131, 10.64], [2.594, 0.757, 6.291], [7.766, 3.491, 6.286], [8.209, 10.141, 10.093], [0.278, 0.039, 5.411], [2.464, 6.873, 5.677], [5.592, 8.712, 11.276], [0.528, 1.597, 7.6], [10.478, 7.113, 10.487], [1.073, 1.298, 6.07], [5.291, 2.0, 16.98], [2.219, 3.636, 18.276], [6.013, 6.972, 17.684], [2.396, 8.696, 22.499], [0.926, 8.699, 21.105], [6.116, 2.694, 12.213], [8.896, 8.707, 20.898], [2.398, 1.694, 22.498], [3.418, 8.728, 18.874], [4.782, 6.959, 19.282], [2.768, 10.261, 15.805], [1.25, 10.447, 22.92], [10.087, 3.463, 19.082], [2.397, 5.192, 22.496], [10.314, 3.445, 21.383], [7.517, 0.098, 18.956], [7.651, 5.197, 22.483], [3.695, 6.944, 22.869], [5.06, 6.946, 21.393], [0.961, 9.977, 16.65], [3.694, 10.445, 22.874], [0.044, 1.654, 17.108], [7.024, 8.695, 17.324], [9.833, 5.291, 17.25], [8.897, 1.696, 20.901], [1.671, 5.391, 16.325], [0.929, 5.194, 21.1], [5.058, 10.446, 21.396], [3.376, 5.162, 18.788], [2.227, 6.912, 18.67], [1.994, 9.918, 18.382], [7.948, 1.233, 16.753], [3.643, 8.7, 20.913], [4.631, 5.285, 17.221], [10.016, 6.889, 19.264], [4.786, 3.674, 19.31], [0.197, 6.238, 14.061], [6.172, 8.697, 21.1], [5.061, 3.445, 21.393], [0.594, 3.69, 17.187], [10.133, 3.325, 15.157], [6.174, 1.694, 21.106], [10.274, 10.411, 15.073], [10.316, 6.946, 21.382], [8.58, 8.793, 18.815], [8.947, 6.949, 22.851], [6.504, 10.444, 22.918], [7.649, 8.697, 22.485], [8.9, 5.198, 20.898], [2.25, 6.6, 14.638], [1.25, 3.446, 22.92], [8.946, 10.449, 22.861], [3.646, 1.693, 20.912], [9.986, 10.436, 19.29], [9.194, 1.477, 15.236], [2.42, 6.982, 12.604], [7.652, 1.695, 22.489], [10.312, 10.449, 21.386], [3.694, 3.442, 22.869], [6.149, 0.159, 17.38], [8.954, 1.576, 18.709], [6.174, 5.197, 21.099], [6.505, 3.45, 22.914], [1.253, 6.943, 22.914], [1.38, 8.025, 15.929], [8.945, 3.448, 22.854], [0.603, 6.896, 17.466], [3.646, 5.192, 20.912], [8.583, 5.195, 18.827], [0.928, 1.697, 21.104], [6.506, 6.948, 22.912], [7.493, 6.951, 19.087], [1.423, 1.228, 11.62], [9.95, 8.633, 17.335], [7.614, 3.285, 18.762], [3.295, 1.622, 18.697], [0.798, 3.47, 12.41], [4.214, 2.822, 13.947], [4.299, 8.288, 17.076], [4.82, 10.247, 18.975], [6.548, 4.684, 10.98], [4.386, 9.655, 12.743], [9.911, 0.21, 12.275], [7.132, 5.286, 17.23], [10.221, 8.702, 13.641], [5.945, 3.68, 17.694], [10.033, 4.504, 13.542]]}, "structure_after_r2SCAN": {"cell_angstrom": [10.5, 10.5, 28.0], "elements": "O O Si O Si O Si O O O O Si O Si O O Si O O O O O O Si O O O O Si O O O Si Si Si O O Si O O Si O Si O O Si Si O O Si O Si Si O Si Si O O O O O O O O O O O Si O O Si Si O O Hf Hf O O O Hf Hf O O O O Hf Hf O Hf O Hf Hf O O O O O O O Hf Hf O O O O O O O O O Hf Hf O O O Hf Hf O O Hf O Hf O O O O Hf O Hf Hf O Hf Hf O O O O O Hf O Hf O O O Na O O Na O Na O O Na Na O O Na Sn Sn", "tags": "000011001110110101010000001100001000010110110011101011110100011001001010111221221112122122212111212211112111122112121222212221112221122212121221111111111111111", "positions_angstrom": [[2.664, 7.051, 7.297], [5.564, 3.476, 7.768], [6.219, 0.589, 6.798], [2.446, 10.055, 8.708], [3.397, 5.798, 12.291], [3.772, 1.45, 11.953], [6.163, 3.412, 6.268], [1.375, 8.033, 5.264], [3.546, 8.178, 14.448], [6.666, 6.626, 9.875], [9.786, 8.274, 11.42], [8.824, 4.387, 7.086], [4.904, 6.152, 11.753], [4.986, 2.018, 11.12], [7.292, 1.156, 7.91], [0.306, 5.624, 11.036], [5.41, 6.345, 5.774], [4.083, 7.2, 9.575], [6.736, 7.254, 5.465], [0.236, 10.198, 9.864], [0.376, 8.959, 7.516], [8.032, 5.595, 7.766], [9.531, 3.603, 8.326], [0.558, 3.048, 8.348], [3.46, 4.846, 8.347], [6.916, 9.828, 6.064], [3.385, 5.135, 13.79], [5.799, 0.973, 10.153], [0.179, 8.973, 5.917], [4.008, 6.889, 5.08], [3.392, 2.081, 8.369], [5.607, 4.732, 5.451], [1.252, 4.292, 11.076], [7.649, 8.38, 6.256], [3.836, 6.4, 8.224], [9.908, 4.815, 5.945], [5.872, 1.86, 5.801], [9.555, 9.9, 10.964], [5.21, 6.528, 7.373], [1.227, 7.8, 9.702], [7.722, 2.577, 12.167], [7.77, 8.082, 7.866], [5.332, 7.344, 10.645], [9.302, 6.792, 9.466], [9.162, 8.438, 5.618], [3.307, 0.58, 7.746], [7.867, 6.802, 8.799], [8.058, 1.779, 13.504], [8.338, 4.107, 12.375], [0.934, 4.253, 5.84], [2.778, 4.744, 11.19], [4.21, 3.451, 8.632], [7.339, 0.958, 9.613], [5.168, 10.162, 15.428], [1.094, 9.225, 8.917], [3.817, 9.291, 15.572], [0.987, 2.714, 5.218], [4.717, 3.338, 10.164], [1.383, 4.032, 7.369], [1.86, 5.415, 5.207], [4.829, 0.07, 7.494], [1.103, 3.192, 9.866], [8.021, 2.154, 10.588], [2.594, 0.757, 6.291], [7.766, 3.491, 6.286], [8.179, 10.142, 10.076], [0.278, 0.039, 5.411], [2.464, 6.873, 5.677], [5.607, 8.723, 11.259], [0.528, 1.597, 7.6], [10.475, 7.124, 10.482], [1.073, 1.298, 6.07], [5.103, 2.088, 16.818], [2.031, 3.728, 18.168], [5.829, 7.055, 17.55], [2.186, 8.768, 22.369], [0.715, 8.771, 20.975], [6.075, 2.723, 12.178], [8.686, 8.779, 20.768], [2.187, 1.766, 22.368], [3.225, 8.799, 18.752], [4.592, 7.034, 19.145], [2.576, 10.347, 15.71], [1.04, 10.52, 22.789], [9.885, 3.538, 18.96], [2.186, 5.264, 22.366], [10.103, 3.518, 21.253], [7.308, 0.173, 18.84], [7.44, 5.27, 22.353], [3.484, 7.017, 22.738], [4.849, 7.019, 21.263], [0.769, 10.044, 16.566], [3.483, 10.518, 22.744], [-0.124, 1.717, 17.007], [6.839, 8.782, 17.184], [9.644, 5.359, 17.122], [8.686, 1.769, 20.771], [1.49, 5.462, 16.195], [0.718, 5.267, 20.97], [4.847, 10.518, 21.265], [3.198, 5.251, 18.666], [2.04, 6.988, 18.537], [1.798, 9.987, 18.292], [7.76, 1.31, 16.65], [3.432, 8.772, 20.783], [4.442, 5.371, 17.088], [9.816, 6.955, 19.13], [4.6, 3.753, 19.17], [0.053, 6.308, 13.928], [5.962, 8.77, 20.969], [4.85, 3.518, 21.262], [0.411, 3.761, 17.09], [10.011, 3.39, 15.07], [5.964, 1.767, 20.976], [10.084, 10.455, 14.995], [10.105, 7.019, 21.251], [8.381, 8.87, 18.685], [8.737, 7.022, 22.721], [6.294, 10.517, 22.787], [7.439, 8.77, 22.354], [8.69, 5.271, 20.768], [2.093, 6.677, 14.543], [1.039, 3.519, 22.789], [8.735, 10.522, 22.731], [3.436, 1.766, 20.782], [9.78, 10.506, 19.147], [9.064, 1.542, 15.184], [2.332, 6.99, 12.499], [7.441, 1.768, 22.359], [10.101, 10.522, 21.256], [3.484, 3.514, 22.738], [5.96, 0.24, 17.256], [8.752, 1.646, 18.6], [5.964, 5.27, 20.968], [6.295, 3.522, 22.784], [1.042, 7.016, 22.784], [1.201, 8.097, 15.81], [8.734, 3.52, 22.724], [0.417, 6.961, 17.344], [3.436, 5.265, 20.782], [8.385, 5.271, 18.696], [0.718, 1.77, 20.974], [6.296, 7.021, 22.782], [7.293, 7.029, 18.948], [1.376, 1.225, 11.665], [9.76, 8.689, 17.213], [7.412, 3.361, 18.626], [3.099, 1.702, 18.569], [0.773, 3.496, 12.406], [4.118, 2.843, 13.952], [4.107, 8.366, 16.944], [4.622, 10.325, 18.834], [6.48, 4.709, 10.985], [4.363, 9.695, 12.684], [9.858, 0.242, 12.236], [6.944, 5.362, 17.099], [9.906, 8.697, 13.66], [5.746, 3.762, 17.55], [9.956, 4.545, 13.458]]}, "run_times": ["melt and quench of 2 cells with the learned potential PET-MAD, 64 runs (159 atoms): 3,221 to 5,228 s each on 4 vCPUs (AMD EPYC, Intel Xeon).", "r²SCAN relaxation, 124 runs (159 atoms): 97 to 925 s each on 16 vCPUs (AMD EPYC, Intel Xeon).", "HSE06 single point, 4 runs (159 atoms): 355 to 766 s each on 16 vCPUs (AMD EPYC, Intel Xeon)."]}